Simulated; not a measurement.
{"formula": "SbI3", "space_group": "R-3", "property": "relaxed structure and ground state", "method": {"name": "r²SCAN+D3", "program": "dft", "in_general": "The crystal is relaxed with density functional theory in a plane-wave PAW code, using r²SCAN+D3, with spin. That is r²SCAN, a meta-GGA functional, with the D3(BJ) correction for dispersion forces. DFT starts from a learned potential's guess (PET-MAD or PET-OMat) where that lies near the starting structure, and from the starting structure too where the guess goes far. A few collinear magnetic orders are tried wherever a moment survives, and the relaxation keeps the starting symmetry unless such an order lowers it. All this is at 0 K, for perfectly ordered crystals, without zero-point energy, spin–orbit coupling or a Hubbard U. D3 adds an attraction between pairs of atoms, whose strength goes by their elements and their numbers of neighbours. It is used with Becke–Johnson damping and without its three-body term. D4 has one, but its pair terms differ too, since they depend on charges and have other fitted numbers. In the binding between layers, chains or molecules, that difference outweighed the triples in about half of 38 crystals that we compared. For some elements the pairs' strength can change abruptly with the number of neighbours, which put steps of up to 75 meV per atom in the energies of their measured crystals as we scaled the cells. Such steps turned up with Cr, Mn, Fe, Co, Ni, Ge, Mo, Tc, Ru, Pd, In, Sn, W, Re, Tl and Pb, though seldom with some of them.", "caveats": ["Spin–orbit coupling, which is left out, may narrow this gap. In our tests on 207 iodides, pooled over methods from PBE and r²SCAN to hybrids and G₀W₀, it took 0.2 eV off the gap in the median, and up to 0.5."]}, "values": {"volume_Å3_per_atom": 41.72, "density_g_per_cm3": 5.0, "formation_energy_eV_per_atom": -0.368, "band_gap_eV": 2.29, "least_direct_gap_eV": 2.3, "magnetic_order": "none"}, "structure": {"cell": {"a": 7.452, "c": 20.821}, "sites": [["Sb", "6c", 0, 0, 0.1687], ["I", "18f", 0.0077, 0.337, 0.9185]], "relaxed_in": "r²SCAN+D3", "starting_structure": "a measured one from the Crystallography Open Database", "before_relaxation": {"space_group": "R-3", "cell": {"a": 7.48, "c": 20.9}, "sites": [["Sb", "6c", 0, 0, 0.182], ["I", "18f", 0.002, 0.3415, 0.9195]]}}, "measured": ["Measured at an unlisted temperature: a = 7.480 Å and c = 20.900 Å (Zeitschrift für Kristallographie 123, 67, 1966; COD 8104286). The relaxed volume is 1.1% smaller. In the measured cell, the relaxed fractional coordinates put every atom within 0.28 Å of its measured place."], "notes_on_the_results": {"notes": ["Relaxed SbI₃: space group R-3, 8 atoms in the primitive cell, 41.72 Å³ per atom, 5.00 g/cm³", "Neighbours: Sb has 6 I (3 at 2.99 and 3 at 3.08 Å) [SbI₆ octahedron]. I has 2 Sb at 2.99 and 3.08 Å (90° apart).", "The strongest bonds, judged by their lengths, form layers, and the shortest contact between those is I–I at 4.20 Å.", "DFT ends in this structure both from the starting structure and from a learned potential's guess.", "Formation energy: −0.368 eV per atom, from rhombohedral Sb (space group R-3m) and solid I₂ (space group Cmce).", "Magnetism: no moments survive from a start with parallel spins.", "Band gap (r²SCAN+D3): 2.29 eV, indirect, from a point near k = (0, 0.05, 1.17) to a point near k = (0.14, 0.14, 0.25). The least direct gap is 2.30 eV, at a point near k = (0, 0, 1.2). Spin–orbit coupling, which is left out, may narrow this gap. In our tests on 207 iodides, pooled over methods from PBE and r²SCAN to hybrids and G₀W₀, it took 0.2 eV off the gap in the median, and up to 0.5. Here k is in the reciprocal axes of the conventional cell."]}, "run_times": {"this_calculation": ["r²SCAN+D3 single point, 2 runs (8 atoms, 3×3×3 k-mesh, spin-polarised): 20 to 23 s each on 4 vCPUs (AMD EPYC).", "r²SCAN+D3 relaxation, 3 runs (8 atoms): from 15 s (25 k-points, 3 steps) to 44 s (3×3×3 k-mesh, 8 steps) on 4 vCPUs, summing to 95 s.", "r²SCAN+D3 relaxation (8 atoms, 5×5×5 k-mesh, 4 steps): 12 s on 16 vCPUs (AMD EPYC).", "r²SCAN+D3 single point with band energies, 3 runs (8 atoms, 3×3×3 k-mesh): from 14 s (bands at 34 k-points) to 17 s (bands at 51 k-points) on 4 vCPUs, summing to 45 s.", "s-dftd3, D3 dispersion energies at several volumes (8 atoms): 1 s on 4 vCPUs (AMD EPYC).", "Together these used 15 vCPU-minutes."]}}